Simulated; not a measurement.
{"material": "amorphous Al₀.₆Hf₀.₄O₁.₄₆N₀.₁₆ on GaN", "family": "amorphous insulators on GaN and silicon carbide", "design": {"channel": "GaN", "host": "Al", "guest": "Hf", "share": 0.4, "nitrogen": 0.1}, "what": "one periodic stack of amorphous Al₀.₆Hf₀.₄O₁.₄₆N₀.₁₆ and GaN(0001), with two interfaces", "formula": "Al27Ga120Hf18H18N127O75", "method": "Quenched from the melt with the learned potential PET-MAD, and partly relaxed in r²SCAN with the channel's inner planes held. The barriers use this stack's line-up, HSE06 edges for the channel, and dielectric-dependent PBE0 edges for the vibrating glass. The channel is two mirrored halves, whose backs are capped with hydrogen and face each other across a gap.", "check_against_measurements": {"summary": "Barriers for holes were compared with 18 photoemission values from three groups, mostly of simple oxides on GaN. A change of insulator within one group's values was 0.63 eV off, against 1.03 eV for predicting no change, but among the metal oxides alone it was hardly better than predicting no change. Barriers for electrons failed the same check (1.6 eV off, no better than no change), and oxynitrides, the interface's own dipole and the other properties are unchecked.", "properties": {"barrier for holes": {"bar": "missed, with an error in a change of 0.63 eV, where 0.5 was allowed and predicting no change gives 1.03", "least_change_taken_as_resolved": "0.65 eV"}}, "failed": {"barrier for electrons": "an error in a change of 1.63 eV, against a bar of 0.50 and 1.60 for predicting no change"}}, "known_limit": "Against 12 measured cases on GaN and SiC, ten of this method's conduction edges were within about 0.8 eV, as often high as low. MgO's was about 3 eV too low, and that of an oxide of Al and Ti 1.5 eV too high. So a change in the barrier for electrons between insulators was no better than predicting none.", "caveats": ["By our own rule, a cell is partly crystallised if its cations' strongest Bragg peak is over half a perfect crystal's. Glassy ones have 0.15 to 0.4 of it, and some lie between.", "The hybrid's gaps of these glasses can miss those of real films by about 2 eV either way. Silica's is 9.9 eV against a measured 8.9 (Afanas'ev and Stesmans, 2000), and MgO's barriers on GaN are 2.3 eV for holes and 0.1 for electrons, against a measured 1.2 and 2.8 (Supardan and colleagues, 2019)."], "against_photoemission": "This very pair wasn't compared. In the check's Al₂O₃ on GaN, the insulator's conduction edge over the channel's valence edge is 0.13 eV above the median of 3 series of measurements (whose values span 0.8 eV), and the barrier for holes is within 0.1 eV of the median of 2 series of measurements (whose values span 0.8 eV). In the check's Al₀.₆₄Ti₀.₃₆O₁.₆₈ on GaN, the insulator's conduction edge over the channel's valence edge is 1.55 eV above one group's measured value, and the barrier for holes is 0.66 eV above one group's measured value. Nitrogen moves the valence edge, and this design may miss by another amount.", "quench_ps": 13.8, "partly_crystallised": false, "strongest_bragg_peak_of_the_cations": 0.25, "barriers_ev": {"electrons": 1.947, "holes": 1.015}, "r2scan_gap_at_one_k_point_ev": 1.802, "largest_force_left_ev_angstrom": 0.121, "structure_from_learned_potential": {"lattice_angstrom": [[9.567, 5.524, 0.0], [-9.567, 5.524, 0.0], [0.0, 0.0, 46.289]], "sites_fractional": [["Ga", 0.0062, 0.5053, 0.6054], ["Ga", 0.1731, 0.8351, 0.6098], ["Ga", 0.0079, 0.0119, 0.6081], ["Ga", 0.177, 0.3426, 0.6045], ["Ga", 0.3388, 0.6733, 0.6076], ["Ga", 0.3436, 0.1718, 0.6065], ["Ga", 0.5018, 0.5038, 0.6034], ["Ga", 0.6701, 0.8395, 0.6063], ["Ga", 0.5078, 0.0041, 0.6034], ["Ga", 0.673, 0.3371, 0.605], ["Ga", 0.8378, 0.6695, 0.6058], ["Ga", 0.8349, 0.1731, 0.6035], ["N", 0.1715, 0.6728, 0.5924], ["N", 0.3357, 0.0017, 0.5934], ["N", 0.1763, 0.1722, 0.5925], ["N", 0.3384, 0.5077, 0.5909], ["N", 0.5046, 0.8354, 0.5914], ["N", 0.5056, 0.3374, 0.5921], ["N", 0.6729, 0.6726, 0.5923], ["N", 0.8387, 0.0035, 0.5927], ["N", 0.6706, 0.1734, 0.5899], ["N", 0.8387, 0.5048, 0.5919], ["N", 0.0064, 0.8409, 0.5955], ["N", 0.0086, 0.3411, 0.5913], ["Ga", 0.1677, 0.6679, 0.5506], ["Ga", 0.3326, 0.9994, 0.5506], ["Ga", 0.1679, 0.1671, 0.5502], ["Ga", 0.3335, 0.5014, 0.5495], ["Ga", 0.5002, 0.8325, 0.5498], ["Ga", 0.5004, 0.3332, 0.5498], ["Ga", 0.6679, 0.668, 0.55], ["Ga", 0.8341, 0.9998, 0.5503], ["Ga", 0.6672, 0.1676, 0.5488], ["Ga", 0.8342, 0.5004, 0.5498], ["Ga", 0.0017, 0.8349, 0.5514], ["Ga", 0.0015, 0.335, 0.5496], ["N", 0.0, 0.5, 0.5362], ["N", 0.1667, 0.8333, 0.5362], ["N", 0.0, 0.0, 0.5362], ["N", 0.1667, 0.3333, 0.5362], ["N", 0.3333, 0.6667, 0.5362], ["N", 0.3333, 0.1667, 0.5362], ["N", 0.5, 0.5, 0.5362], ["N", 0.6667, 0.8333, 0.5362], ["N", 0.5, 0.0, 0.5362], ["N", 0.6667, 0.3333, 0.5362], ["N", 0.8333, 0.6667, 0.5362], ["N", 0.8333, 0.1667, 0.5362], ["Ga", 0.0, 0.5, 0.4939], ["Ga", 0.1667, 0.8333, 0.4939], ["Ga", 0.0, 0.0, 0.4939], ["Ga", 0.1667, 0.3333, 0.4939], ["Ga", 0.3333, 0.6667, 0.4939], ["Ga", 0.3333, 0.1667, 0.4939], ["Ga", 0.5, 0.5, 0.4939], ["Ga", 0.6667, 0.8333, 0.4939], ["Ga", 0.5, 0.0, 0.4939], ["Ga", 0.6667, 0.3333, 0.4939], ["Ga", 0.8333, 0.6667, 0.4939], ["Ga", 0.8333, 0.1667, 0.4939], ["N", 0.1667, 0.6667, 0.4801], ["N", 0.3333, 1.0, 0.4801], ["N", 0.1667, 0.1667, 0.4801], ["N", 0.3333, 0.5, 0.4801], ["N", 0.5, 0.8333, 0.4801], ["N", 0.5, 0.3333, 0.4801], ["N", 0.6667, 0.6667, 0.4801], ["N", 0.8333, 1.0, 0.4801], ["N", 0.6667, 0.1667, 0.4801], ["N", 0.8333, 0.5, 0.4801], ["N", 0.0, 0.8333, 0.4801], ["N", 1.0, 0.3333, 0.4801], ["Ga", 0.1667, 0.6667, 0.4378], ["Ga", 0.3333, 1.0, 0.4378], ["Ga", 0.1667, 0.1667, 0.4378], ["Ga", 0.3333, 0.5, 0.4378], ["Ga", 0.5, 0.8333, 0.4378], ["Ga", 0.5, 0.3333, 0.4378], ["Ga", 0.6667, 0.6667, 0.4378], ["Ga", 0.8333, 1.0, 0.4378], ["Ga", 0.6667, 0.1667, 0.4378], ["Ga", 0.8333, 0.5, 0.4378], ["Ga", 0.0, 0.8333, 0.4378], ["Ga", 1.0, 0.3333, 0.4378], ["N", 0.0, 0.5, 0.424], ["N", 0.1667, 0.8333, 0.424], ["N", 0.0, 0.0, 0.424], ["N", 0.1667, 0.3333, 0.424], ["N", 0.3333, 0.6667, 0.424], ["N", 0.3333, 0.1667, 0.424], ["N", 0.5, 0.5, 0.424], ["N", 0.6667, 0.8333, 0.424], ["N", 0.5, 0.0, 0.424], ["N", 0.6667, 0.3333, 0.424], ["N", 0.8333, 0.6667, 0.424], ["N", 0.8333, 0.1667, 0.424], ["Ga", 0.0, 0.5, 0.3817], ["Ga", 0.1667, 0.8333, 0.3817], ["Ga", 0.0, 0.0, 0.3817], ["Ga", 0.1667, 0.3333, 0.3817], ["Ga", 0.3333, 0.6667, 0.3817], ["Ga", 0.3333, 0.1667, 0.3817], ["Ga", 0.5, 0.5, 0.3817], ["Ga", 0.6667, 0.8333, 0.3817], ["Ga", 0.5, 0.0, 0.3817], ["Ga", 0.6667, 0.3333, 0.3817], ["Ga", 0.8333, 0.6667, 0.3817], ["Ga", 0.8333, 0.1667, 0.3817], ["N", 0.1667, 0.6667, 0.3679], ["N", 0.3333, 1.0, 0.3679], ["N", 0.1667, 0.1667, 0.3679], ["N", 0.3333, 0.5, 0.3679], ["N", 0.5, 0.8333, 0.3679], ["N", 0.5, 0.3333, 0.3679], ["N", 0.6667, 0.6667, 0.3679], ["N", 0.8333, 1.0, 0.3679], ["N", 0.6667, 0.1667, 0.3679], ["N", 0.8333, 0.5, 0.3679], ["N", 0.0, 0.8333, 0.3679], ["N", 1.0, 0.3333, 0.3679], ["H", 0.3333, 1.0, 0.3458], ["H", 0.1667, 0.1667, 0.3458], ["H", 0.3333, 0.5, 0.3458], ["H", 0.5, 0.8333, 0.3458], ["H", 0.6667, 0.6667, 0.3458], ["H", 0.6667, 0.1667, 0.3458], ["H", 0.8333, 0.5, 0.3458], ["H", 0.0, 0.8333, 0.3458], ["H", 1.0, 0.3333, 0.3458], ["Ga", 0.9942, 0.4979, 0.0009], ["Ga", 0.1642, 0.8333, 0.002], ["Ga", 0.994, 0.9932, 0.0011], ["Ga", 0.1617, 0.3333, 0.9986], ["Ga", 0.3337, 0.6651, 0.9968], ["Ga", 0.328, 0.1655, 0.0009], ["Ga", 0.4945, 0.4997, 0.0003], ["Ga", 0.6627, 0.8319, 0.0001], ["Ga", 0.495, 0.9982, 0.9998], ["Ga", 0.6605, 0.3292, 0.0028], ["Ga", 0.8275, 0.6594, 0.0022], ["Ga", 0.831, 0.1626, 0.9973], ["N", 0.1662, 0.6649, 0.0124], ["N", 0.3307, 0.0004, 0.0146], ["N", 0.1597, 0.1639, 0.0129], ["N", 0.3283, 0.4976, 0.0135], ["N", 0.4972, 0.8332, 0.0134], ["N", 0.4945, 0.3331, 0.0144], ["N", 0.6626, 0.6651, 0.0137], ["N", 0.8293, 0.9978, 0.0137], ["N", 0.6651, 0.1633, 0.0133], ["N", 0.8278, 0.495, 0.0156], ["N", 0.9946, 0.8282, 0.0152], ["N", 0.9936, 0.3298, 0.0136], ["Ga", 0.1675, 0.6661, 0.0555], ["Ga", 0.3337, 0.0005, 0.0565], ["Ga", 0.1657, 0.1669, 0.0557], ["Ga", 0.3323, 0.4998, 0.0556], ["Ga", 0.4993, 0.833, 0.0556], ["Ga", 0.4992, 0.3337, 0.0565], ["Ga", 0.6659, 0.6667, 0.0562], ["Ga", 0.8326, 0.0002, 0.0559], ["Ga", 0.6672, 0.1656, 0.0558], ["Ga", 0.8332, 0.4995, 0.0571], ["Ga", 0.9995, 0.833, 0.0568], ["Ga", 0.9989, 0.3322, 0.0556], ["N", 0.0, 0.5, 0.0699], ["N", 0.1667, 0.8333, 0.0699], ["N", 0.0, 0.0, 0.0699], ["N", 0.1667, 0.3333, 0.0699], ["N", 0.3333, 0.6667, 0.0699], ["N", 0.3333, 0.1667, 0.0699], ["N", 0.5, 0.5, 0.0699], ["N", 0.6667, 0.8333, 0.0699], ["N", 0.5, 0.0, 0.0699], ["N", 0.6667, 0.3333, 0.0699], ["N", 0.8333, 0.6667, 0.0699], ["N", 0.8333, 0.1667, 0.0699], ["Ga", 0.0, 0.5, 0.1122], ["Ga", 0.1667, 0.8333, 0.1122], ["Ga", 0.0, 0.0, 0.1122], ["Ga", 0.1667, 0.3333, 0.1122], ["Ga", 0.3333, 0.6667, 0.1122], ["Ga", 0.3333, 0.1667, 0.1122], ["Ga", 0.5, 0.5, 0.1122], ["Ga", 0.6667, 0.8333, 0.1122], ["Ga", 0.5, 0.0, 0.1122], ["Ga", 0.6667, 0.3333, 0.1122], ["Ga", 0.8333, 0.6667, 0.1122], ["Ga", 0.8333, 0.1667, 0.1122], ["N", 0.1667, 0.6667, 0.126], ["N", 0.3333, 1.0, 0.126], ["N", 0.1667, 0.1667, 0.126], ["N", 0.3333, 0.5, 0.126], ["N", 0.5, 0.8333, 0.126], ["N", 0.5, 0.3333, 0.126], ["N", 0.6667, 0.6667, 0.126], ["N", 0.8333, 1.0, 0.126], ["N", 0.6667, 0.1667, 0.126], ["N", 0.8333, 0.5, 0.126], ["N", 0.0, 0.8333, 0.126], ["N", 1.0, 0.3333, 0.126], ["Ga", 0.1667, 0.6667, 0.1683], ["Ga", 0.3333, 1.0, 0.1683], ["Ga", 0.1667, 0.1667, 0.1683], ["Ga", 0.3333, 0.5, 0.1683], ["Ga", 0.5, 0.8333, 0.1683], ["Ga", 0.5, 0.3333, 0.1683], ["Ga", 0.6667, 0.6667, 0.1683], ["Ga", 0.8333, 1.0, 0.1683], ["Ga", 0.6667, 0.1667, 0.1683], ["Ga", 0.8333, 0.5, 0.1683], ["Ga", 0.0, 0.8333, 0.1683], ["Ga", 1.0, 0.3333, 0.1683], ["N", 0.0, 0.5, 0.1822], ["N", 0.1667, 0.8333, 0.1822], ["N", 0.0, 0.0, 0.1822], ["N", 0.1667, 0.3333, 0.1822], ["N", 0.3333, 0.6667, 0.1822], ["N", 0.3333, 0.1667, 0.1822], ["N", 0.5, 0.5, 0.1822], ["N", 0.6667, 0.8333, 0.1822], ["N", 0.5, 0.0, 0.1822], ["N", 0.6667, 0.3333, 0.1822], ["N", 0.8333, 0.6667, 0.1822], ["N", 0.8333, 0.1667, 0.1822], ["Ga", 0.0, 0.5, 0.2244], ["Ga", 0.1667, 0.8333, 0.2244], ["Ga", 0.0, 0.0, 0.2244], ["Ga", 0.1667, 0.3333, 0.2244], ["Ga", 0.3333, 0.6667, 0.2244], ["Ga", 0.3333, 0.1667, 0.2244], ["Ga", 0.5, 0.5, 0.2244], ["Ga", 0.6667, 0.8333, 0.2244], ["Ga", 0.5, 0.0, 0.2244], ["Ga", 0.6667, 0.3333, 0.2244], ["Ga", 0.8333, 0.6667, 0.2244], ["Ga", 0.8333, 0.1667, 0.2244], ["N", 0.1667, 0.6667, 0.2383], ["N", 0.3333, 1.0, 0.2383], ["N", 0.1667, 0.1667, 0.2383], ["N", 0.3333, 0.5, 0.2383], ["N", 0.5, 0.8333, 0.2383], ["N", 0.5, 0.3333, 0.2383], ["N", 0.6667, 0.6667, 0.2383], ["N", 0.8333, 1.0, 0.2383], ["N", 0.6667, 0.1667, 0.2383], ["N", 0.8333, 0.5, 0.2383], ["N", 0.0, 0.8333, 0.2383], ["N", 1.0, 0.3333, 0.2383], ["H", 0.3333, 1.0, 0.2603], ["H", 0.1667, 0.1667, 0.2603], ["H", 0.3333, 0.5, 0.2603], ["H", 0.5, 0.8333, 0.2603], ["H", 0.6667, 0.6667, 0.2603], ["H", 0.6667, 0.1667, 0.2603], ["H", 0.8333, 0.5, 0.2603], ["H", 0.0, 0.8333, 0.2603], ["H", 1.0, 0.3333, 0.2603], ["O", 0.5649, 0.2938, 0.7061], ["O", 0.0328, 0.2757, 0.7432], ["N", 0.2385, 0.4522, 0.8773], ["O", 0.6483, 0.0053, 0.9036], ["O", 0.2106, 0.2923, 0.8362], ["O", 0.5658, 0.0436, 0.7811], ["Hf", 0.465, 0.0911, 0.8112], ["Al", 0.0027, 0.495, 0.8087], ["O", 0.1839, 0.3435, 0.6453], ["O", 0.1721, 0.5064, 0.6888], ["O", 0.3187, 0.8807, 0.8163], ["O", 0.6844, 0.4967, 0.9184], ["Al", 0.4592, 0.1995, 0.8757], ["Hf", 0.99, 0.3428, 0.9372], ["O", 0.8419, 0.4785, 0.6973], ["Hf", 0.0097, 0.8921, 0.8803], ["O", 0.7246, 0.5213, 0.7506], ["Al", 0.7235, 0.4044, 0.7258], ["N", 0.7949, 0.7051, 0.862], ["O", 0.9986, 0.5324, 0.6456], ["O", 0.1391, 0.3453, 0.9598], ["O", 0.9985, 0.2182, 0.6932], ["O", 0.5935, 0.6273, 0.6917], ["Hf", 0.8429, 0.0824, 0.8785], ["O", 0.4421, 0.7321, 0.7019], ["O", 0.1408, 0.7976, 0.8675], ["O", 0.1511, 0.8642, 0.963], ["O", 0.7996, 0.3302, 0.9214], ["O", 0.0289, 0.1157, 0.7921], ["O", 0.5019, 0.5111, 0.9591], ["Hf", 0.8246, 0.1468, 0.7203], ["Al", 0.2724, 0.7454, 0.7907], ["Al", 0.3215, 0.8693, 0.856], ["Al", 0.7376, 0.6698, 0.7648], ["O", 0.0262, 0.8812, 0.8309], ["Al", 0.8353, 0.4986, 0.6614], ["O", 0.616, 0.3585, 0.8623], ["O", 0.6684, 0.8254, 0.9587], ["Al", 0.7497, 0.2057, 0.7794], ["O", 0.861, 0.8447, 0.7563], ["O", 0.0112, 0.252, 0.8994], ["Hf", 0.5638, 0.9178, 0.6746], ["O", 0.3742, 0.6751, 0.9589], ["Al", 0.8055, 0.4769, 0.943], ["Hf", 0.2991, 0.5063, 0.8362], ["O", 0.3208, 0.1313, 0.7988], ["Al", 0.2378, 0.8966, 0.6842], ["O", 0.2869, 0.8393, 0.9133], ["Al", 0.0026, 0.2187, 0.6557], ["O", 0.9587, 0.4819, 0.9612], ["O", 0.5091, 0.5688, 0.847], ["Hf", 0.5552, 0.8514, 0.7767], ["Al", 0.1469, 0.3742, 0.7147], ["O", 0.0377, 0.0754, 0.6475], ["Hf", 0.1589, 0.0956, 0.8229], ["N", 0.5653, 0.6815, 0.7557], ["Al", 0.8252, 0.9725, 0.9442], ["Hf", 0.6712, 0.746, 0.8325], ["O", 0.5552, 0.6881, 0.9059], ["Al", 0.6631, 0.6623, 0.6573], ["O", 0.676, 0.2522, 0.8119], ["O", 0.1753, 0.8144, 0.6497], ["O", 0.3706, 0.1814, 0.648], ["O", 0.6513, 0.3376, 0.9623], ["Al", 0.5491, 0.8298, 0.8865], ["O", 0.2651, 0.5316, 0.7384], ["O", 0.2809, 0.3457, 0.6979], ["Hf", 0.2184, 0.1731, 0.673], ["Al", 0.0542, 0.4222, 0.8733], ["O", 0.291, 0.1465, 0.8594], ["Al", 0.8948, 0.693, 0.8295], ["O", 0.88, 0.5222, 0.8293], ["O", 0.1621, 0.0277, 0.908], ["O", 0.4174, 0.3591, 0.8975], ["O", 0.8549, 0.1984, 0.6415], ["O", 0.4202, 0.9776, 0.6878], ["Al", 0.2876, 0.6914, 0.7233], ["O", 0.1887, 0.0153, 0.6947], ["O", 0.664, 0.8214, 0.6472], ["Hf", 0.3048, 0.0019, 0.9335], ["O", 0.052, 0.5268, 0.9021], ["Al", 0.7559, 0.3501, 0.844], ["O", 0.3375, 0.1817, 0.9608], ["O", 0.4831, 0.0191, 0.9603], ["O", 0.1106, 0.5048, 0.8375], ["O", 0.4002, 0.7734, 0.8657], ["O", 0.7248, 0.8976, 0.802], ["Hf", 0.5509, 0.1875, 0.6731], ["Al", 0.515, 0.6708, 0.9444], ["Hf", 0.6167, 0.5433, 0.883], ["O", 0.8674, 0.9551, 0.9075], ["O", 0.6883, 0.8997, 0.8593], ["N", 0.8286, 0.1401, 0.9552], ["O", 0.8482, 0.645, 0.9624], ["Al", 0.0687, 0.2895, 0.7801], ["O", 0.9526, 0.9422, 0.9615], ["Al", 0.1233, 0.7083, 0.9014], ["O", 0.4615, 0.0575, 0.8549], ["Hf", 0.4893, 0.3378, 0.9375], ["O", 0.7609, 0.272, 0.7431], ["O", 0.356, 0.7985, 0.7553], ["Hf", 0.206, 0.2621, 0.8815], ["Hf", 0.643, 0.1406, 0.9327], ["O", 0.8033, 0.6375, 0.6467], ["O", 0.5011, 0.5227, 0.6431], ["O", 0.0985, 0.6337, 0.7866], ["Al", 0.6, 0.7414, 0.7182], ["O", 0.9894, 0.7501, 0.9134], ["N", 0.3326, 0.6724, 0.6477], ["Al", 0.1625, 0.6389, 0.6653], ["O", 0.7651, 0.675, 0.8039], ["O", 0.7894, 0.0674, 0.7618], ["Al", 0.8711, 0.9767, 0.7772], ["O", 0.1855, 0.7332, 0.7004], ["Hf", 0.366, 0.5395, 0.6725], ["Al", 0.9821, 0.8056, 0.9489], ["O", 0.2432, 0.4173, 0.7896], ["O", 0.5519, 0.0254, 0.6413], ["O", 0.6874, 0.3475, 0.6453], ["N", 0.4843, 0.1658, 0.9134], ["O", 0.9335, 0.3235, 0.7934], ["O", 0.8627, 0.285, 0.8608], ["N", 0.4083, 0.6904, 0.8015], ["Al", 0.3723, 0.5605, 0.7692], ["O", 0.6875, 0.1273, 0.6891], ["O", 0.0101, 0.0717, 0.8612], ["O", 0.6992, 0.9246, 0.7097]]}, "structure_after_r2scan": {"lattice_angstrom": [[9.567, 5.524, 0.0], [-9.567, 5.524, 0.0], [0.0, 0.0, 46.289]], "sites_fractional": [["Ga", 0.0045, 0.5044, 0.6056], ["Ga", 0.1714, 0.834, 0.6098], ["Ga", 0.0061, 0.0111, 0.608], ["Ga", 0.1755, 0.3416, 0.6046], ["Ga", 0.3375, 0.6725, 0.6081], ["Ga", 0.3415, 0.1704, 0.6068], ["Ga", 0.5003, 0.5027, 0.6036], ["Ga", 0.6687, 0.8386, 0.6065], ["Ga", 0.5064, 0.0029, 0.6038], ["Ga", 0.6712, 0.336, 0.6051], ["Ga", 0.8363, 0.6684, 0.6062], ["Ga", 0.8335, 0.1728, 0.6036], ["N", 0.1701, 0.6718, 0.5926], ["N", 0.3347, 0.0008, 0.5935], ["N", 0.1751, 0.1715, 0.5926], ["N", 0.3372, 0.5069, 0.5912], ["N", 0.5036, 0.8346, 0.5916], ["N", 0.5038, 0.3363, 0.5922], ["N", 0.6716, 0.6717, 0.5924], ["N", 0.8372, 0.003, 0.5927], ["N", 0.6688, 0.1725, 0.59], ["N", 0.8372, 0.5041, 0.592], ["N", 0.0047, 0.8398, 0.5955], ["N", 0.0078, 0.3409, 0.5913], ["Ga", 0.1677, 0.6678, 0.5507], ["Ga", 0.3326, 0.9995, 0.5507], ["Ga", 0.1679, 0.1672, 0.5503], ["Ga", 0.3332, 0.5014, 0.5497], ["Ga", 0.5001, 0.8325, 0.55], ["Ga", 0.5002, 0.3331, 0.5499], ["Ga", 0.6678, 0.668, 0.5501], ["Ga", 0.8338, 0.9997, 0.5504], ["Ga", 0.6669, 0.1675, 0.5489], ["Ga", 0.8341, 0.5005, 0.5499], ["Ga", 0.0015, 0.8347, 0.5514], ["Ga", 0.0015, 0.3351, 0.5497], ["N", 0.0, 0.5, 0.5362], ["N", 0.1667, 0.8333, 0.5362], ["N", 0.0, 0.0, 0.5362], ["N", 0.1667, 0.3333, 0.5362], ["N", 0.3333, 0.6667, 0.5362], ["N", 0.3333, 0.1667, 0.5362], ["N", 0.5, 0.5, 0.5362], ["N", 0.6667, 0.8333, 0.5362], ["N", 0.5, 0.0, 0.5362], ["N", 0.6667, 0.3333, 0.5362], ["N", 0.8333, 0.6667, 0.5362], ["N", 0.8333, 0.1667, 0.5362], ["Ga", 0.0, 0.5, 0.4939], ["Ga", 0.1667, 0.8333, 0.4939], ["Ga", 0.0, 0.0, 0.4939], ["Ga", 0.1667, 0.3333, 0.4939], ["Ga", 0.3333, 0.6667, 0.4939], ["Ga", 0.3333, 0.1667, 0.4939], ["Ga", 0.5, 0.5, 0.4939], ["Ga", 0.6667, 0.8333, 0.4939], ["Ga", 0.5, 0.0, 0.4939], ["Ga", 0.6667, 0.3333, 0.4939], ["Ga", 0.8333, 0.6667, 0.4939], ["Ga", 0.8333, 0.1667, 0.4939], ["N", 0.1667, 0.6667, 0.4801], ["N", 0.3333, 1.0, 0.4801], ["N", 0.1667, 0.1667, 0.4801], ["N", 0.3333, 0.5, 0.4801], ["N", 0.5, 0.8333, 0.4801], ["N", 0.5, 0.3333, 0.4801], ["N", 0.6667, 0.6667, 0.4801], ["N", 0.8333, 1.0, 0.4801], ["N", 0.6667, 0.1667, 0.4801], ["N", 0.8333, 0.5, 0.4801], ["N", 0.0, 0.8333, 0.4801], ["N", 1.0, 0.3333, 0.4801], ["Ga", 0.1667, 0.6667, 0.4378], ["Ga", 0.3333, 1.0, 0.4378], ["Ga", 0.1667, 0.1667, 0.4378], ["Ga", 0.3333, 0.5, 0.4378], ["Ga", 0.5, 0.8333, 0.4378], ["Ga", 0.5, 0.3333, 0.4378], ["Ga", 0.6667, 0.6667, 0.4378], ["Ga", 0.8333, 1.0, 0.4378], ["Ga", 0.6667, 0.1667, 0.4378], ["Ga", 0.8333, 0.5, 0.4378], ["Ga", 0.0, 0.8333, 0.4378], ["Ga", 1.0, 0.3333, 0.4378], ["N", 0.0, 0.5, 0.424], ["N", 0.1667, 0.8333, 0.424], ["N", 0.0, 0.0, 0.424], ["N", 0.1667, 0.3333, 0.424], ["N", 0.3333, 0.6667, 0.424], ["N", 0.3333, 0.1667, 0.424], ["N", 0.5, 0.5, 0.424], ["N", 0.6667, 0.8333, 0.424], ["N", 0.5, 0.0, 0.424], ["N", 0.6667, 0.3333, 0.424], ["N", 0.8333, 0.6667, 0.424], ["N", 0.8333, 0.1667, 0.424], ["Ga", 0.0, 0.5, 0.3817], ["Ga", 0.1667, 0.8333, 0.3817], ["Ga", 0.0, 0.0, 0.3817], ["Ga", 0.1667, 0.3333, 0.3817], ["Ga", 0.3333, 0.6667, 0.3817], ["Ga", 0.3333, 0.1667, 0.3817], ["Ga", 0.5, 0.5, 0.3817], ["Ga", 0.6667, 0.8333, 0.3817], ["Ga", 0.5, 0.0, 0.3817], ["Ga", 0.6667, 0.3333, 0.3817], ["Ga", 0.8333, 0.6667, 0.3817], ["Ga", 0.8333, 0.1667, 0.3817], ["N", 0.1667, 0.6667, 0.3679], ["N", 0.3333, 1.0, 0.3679], ["N", 0.1667, 0.1667, 0.3679], ["N", 0.3333, 0.5, 0.3679], ["N", 0.5, 0.8333, 0.3679], ["N", 0.5, 0.3333, 0.3679], ["N", 0.6667, 0.6667, 0.3679], ["N", 0.8333, 1.0, 0.3679], ["N", 0.6667, 0.1667, 0.3679], ["N", 0.8333, 0.5, 0.3679], ["N", 0.0, 0.8333, 0.3679], ["N", 1.0, 0.3333, 0.3679], ["H", 0.3333, 1.0, 0.3458], ["H", 0.1667, 0.1667, 0.3458], ["H", 0.3333, 0.5, 0.3458], ["H", 0.5, 0.8333, 0.3458], ["H", 0.6667, 0.6667, 0.3458], ["H", 0.6667, 0.1667, 0.3458], ["H", 0.8333, 0.5, 0.3458], ["H", 0.0, 0.8333, 0.3458], ["H", 1.0, 0.3333, 0.3458], ["Ga", 0.994, 0.4957, 0.0006], ["Ga", 0.1636, 0.8308, 0.0023], ["Ga", 0.9938, 0.9903, 0.0009], ["Ga", 0.1612, 0.3316, 0.9986], ["Ga", 0.3342, 0.663, 0.997], ["Ga", 0.3277, 0.163, 0.0009], ["Ga", 0.4941, 0.4965, 0.0002], ["Ga", 0.6622, 0.8294, 0.0001], ["Ga", 0.4954, 0.9967, 0.0002], ["Ga", 0.6607, 0.3274, 0.0027], ["Ga", 0.8274, 0.6575, 0.002], ["Ga", 0.8311, 0.16, 0.9972], ["N", 0.1661, 0.6626, 0.0124], ["N", 0.3305, 0.9983, 0.0147], ["N", 0.1594, 0.1619, 0.0128], ["N", 0.3284, 0.4953, 0.0136], ["N", 0.4974, 0.8315, 0.0136], ["N", 0.4945, 0.3308, 0.0144], ["N", 0.6622, 0.6625, 0.0137], ["N", 0.8293, 0.9951, 0.0137], ["N", 0.6656, 0.1619, 0.0134], ["N", 0.828, 0.4934, 0.0155], ["N", 0.9941, 0.8258, 0.0154], ["N", 0.9934, 0.3282, 0.0136], ["Ga", 0.1674, 0.6657, 0.0554], ["Ga", 0.3337, 0.0003, 0.0564], ["Ga", 0.1656, 0.1667, 0.0556], ["Ga", 0.3323, 0.4996, 0.0555], ["Ga", 0.4994, 0.8329, 0.0556], ["Ga", 0.4992, 0.3336, 0.0564], ["Ga", 0.666, 0.6664, 0.056], ["Ga", 0.8326, 1.0, 0.0558], ["Ga", 0.6674, 0.1656, 0.0557], ["Ga", 0.8332, 0.4994, 0.0569], ["Ga", 0.9993, 0.8327, 0.0568], ["Ga", 0.9988, 0.332, 0.0555], ["N", 0.0, 0.5, 0.0699], ["N", 0.1667, 0.8333, 0.0699], ["N", 0.0, 0.0, 0.0699], ["N", 0.1667, 0.3333, 0.0699], ["N", 0.3333, 0.6667, 0.0699], ["N", 0.3333, 0.1667, 0.0699], ["N", 0.5, 0.5, 0.0699], ["N", 0.6667, 0.8333, 0.0699], ["N", 0.5, 0.0, 0.0699], ["N", 0.6667, 0.3333, 0.0699], ["N", 0.8333, 0.6667, 0.0699], ["N", 0.8333, 0.1667, 0.0699], ["Ga", 0.0, 0.5, 0.1122], ["Ga", 0.1667, 0.8333, 0.1122], ["Ga", 0.0, 0.0, 0.1122], ["Ga", 0.1667, 0.3333, 0.1122], ["Ga", 0.3333, 0.6667, 0.1122], ["Ga", 0.3333, 0.1667, 0.1122], ["Ga", 0.5, 0.5, 0.1122], ["Ga", 0.6667, 0.8333, 0.1122], ["Ga", 0.5, 0.0, 0.1122], ["Ga", 0.6667, 0.3333, 0.1122], ["Ga", 0.8333, 0.6667, 0.1122], ["Ga", 0.8333, 0.1667, 0.1122], ["N", 0.1667, 0.6667, 0.126], ["N", 0.3333, 1.0, 0.126], ["N", 0.1667, 0.1667, 0.126], ["N", 0.3333, 0.5, 0.126], ["N", 0.5, 0.8333, 0.126], ["N", 0.5, 0.3333, 0.126], ["N", 0.6667, 0.6667, 0.126], ["N", 0.8333, 1.0, 0.126], ["N", 0.6667, 0.1667, 0.126], ["N", 0.8333, 0.5, 0.126], ["N", 0.0, 0.8333, 0.126], ["N", 1.0, 0.3333, 0.126], ["Ga", 0.1667, 0.6667, 0.1683], ["Ga", 0.3333, 1.0, 0.1683], ["Ga", 0.1667, 0.1667, 0.1683], ["Ga", 0.3333, 0.5, 0.1683], ["Ga", 0.5, 0.8333, 0.1683], ["Ga", 0.5, 0.3333, 0.1683], ["Ga", 0.6667, 0.6667, 0.1683], ["Ga", 0.8333, 1.0, 0.1683], ["Ga", 0.6667, 0.1667, 0.1683], ["Ga", 0.8333, 0.5, 0.1683], ["Ga", 0.0, 0.8333, 0.1683], ["Ga", 1.0, 0.3333, 0.1683], ["N", 0.0, 0.5, 0.1822], ["N", 0.1667, 0.8333, 0.1822], ["N", 0.0, 0.0, 0.1822], ["N", 0.1667, 0.3333, 0.1822], ["N", 0.3333, 0.6667, 0.1822], ["N", 0.3333, 0.1667, 0.1822], ["N", 0.5, 0.5, 0.1822], ["N", 0.6667, 0.8333, 0.1822], ["N", 0.5, 0.0, 0.1822], ["N", 0.6667, 0.3333, 0.1822], ["N", 0.8333, 0.6667, 0.1822], ["N", 0.8333, 0.1667, 0.1822], ["Ga", 0.0, 0.5, 0.2244], ["Ga", 0.1667, 0.8333, 0.2244], ["Ga", 0.0, 0.0, 0.2244], ["Ga", 0.1667, 0.3333, 0.2244], ["Ga", 0.3333, 0.6667, 0.2244], ["Ga", 0.3333, 0.1667, 0.2244], ["Ga", 0.5, 0.5, 0.2244], ["Ga", 0.6667, 0.8333, 0.2244], ["Ga", 0.5, 0.0, 0.2244], ["Ga", 0.6667, 0.3333, 0.2244], ["Ga", 0.8333, 0.6667, 0.2244], ["Ga", 0.8333, 0.1667, 0.2244], ["N", 0.1667, 0.6667, 0.2383], ["N", 0.3333, 1.0, 0.2383], ["N", 0.1667, 0.1667, 0.2383], ["N", 0.3333, 0.5, 0.2383], ["N", 0.5, 0.8333, 0.2383], ["N", 0.5, 0.3333, 0.2383], ["N", 0.6667, 0.6667, 0.2383], ["N", 0.8333, 1.0, 0.2383], ["N", 0.6667, 0.1667, 0.2383], ["N", 0.8333, 0.5, 0.2383], ["N", 0.0, 0.8333, 0.2383], ["N", 1.0, 0.3333, 0.2383], ["H", 0.3333, 1.0, 0.2603], ["H", 0.1667, 0.1667, 0.2603], ["H", 0.3333, 0.5, 0.2603], ["H", 0.5, 0.8333, 0.2603], ["H", 0.6667, 0.6667, 0.2603], ["H", 0.6667, 0.1667, 0.2603], ["H", 0.8333, 0.5, 0.2603], ["H", 0.0, 0.8333, 0.2603], ["H", 1.0, 0.3333, 0.2603], ["O", 0.558, 0.2854, 0.7064], ["O", 0.029, 0.2652, 0.743], ["N", 0.2376, 0.4426, 0.877], ["O", 0.6487, 0.9978, 0.9037], ["O", 0.2052, 0.2788, 0.8362], ["O", 0.5628, 0.0339, 0.7811], ["Hf", 0.4621, 0.0841, 0.8107], ["Al", 0.9975, 0.4836, 0.8089], ["O", 0.1817, 0.342, 0.6454], ["O", 0.1688, 0.5048, 0.689], ["O", 0.3181, 0.8734, 0.8158], ["O", 0.6826, 0.4897, 0.9183], ["Al", 0.4543, 0.1903, 0.8757], ["Hf", 0.9902, 0.3384, 0.9366], ["O", 0.8351, 0.4701, 0.6973], ["Hf", 0.014, 0.8817, 0.8799], ["O", 0.7171, 0.5111, 0.7505], ["Al", 0.7172, 0.3949, 0.7258], ["N", 0.7909, 0.6932, 0.8617], ["O", 0.9956, 0.5311, 0.6458], ["O", 0.1371, 0.3414, 0.96], ["O", 0.9939, 0.2157, 0.6929], ["O", 0.5881, 0.6229, 0.6918], ["Hf", 0.8419, 0.0714, 0.8783], ["O", 0.4359, 0.7257, 0.7027], ["O", 0.1472, 0.793, 0.8683], ["O", 0.1492, 0.8585, 0.9634], ["O", 0.7987, 0.3247, 0.9214], ["O", 0.0217, 0.1022, 0.7921], ["O", 0.5011, 0.5043, 0.9591], ["Hf", 0.8194, 0.139, 0.7203], ["Al", 0.2628, 0.7356, 0.7904], ["Al", 0.3246, 0.8637, 0.8552], ["Al", 0.7305, 0.6596, 0.7646], ["O", 0.024, 0.8676, 0.8311], ["Al", 0.8312, 0.4943, 0.6615], ["O", 0.6125, 0.3483, 0.8623], ["O", 0.6673, 0.8199, 0.959], ["Al", 0.7461, 0.1967, 0.7794], ["O", 0.8498, 0.834, 0.7556], ["O", 0.0097, 0.2435, 0.8993], ["Hf", 0.5558, 0.9108, 0.6751], ["O", 0.3752, 0.669, 0.9593], ["Al", 0.8046, 0.472, 0.9428], ["Hf", 0.2946, 0.4921, 0.8353], ["O", 0.3165, 0.1228, 0.7989], ["Al", 0.232, 0.8936, 0.6844], ["O", 0.2857, 0.8259, 0.9157], ["Al", 0.9995, 0.2173, 0.6556], ["O", 0.9574, 0.4762, 0.9611], ["O", 0.5053, 0.5577, 0.8464], ["Hf", 0.544, 0.8384, 0.7769], ["Al", 0.1406, 0.3692, 0.7148], ["O", 0.0341, 0.0735, 0.6473], ["Hf", 0.1539, 0.0831, 0.8226], ["N", 0.5557, 0.669, 0.7558], ["Al", 0.8243, 0.9666, 0.9443], ["Hf", 0.6672, 0.735, 0.8324], ["O", 0.5538, 0.6799, 0.906], ["Al", 0.6592, 0.6592, 0.6576], ["O", 0.6736, 0.2433, 0.8118], ["O", 0.1721, 0.8127, 0.6497], ["O", 0.365, 0.1769, 0.6483], ["O", 0.6512, 0.3333, 0.9624], ["Al", 0.5496, 0.8222, 0.8867], ["O", 0.2543, 0.5238, 0.7389], ["O", 0.2766, 0.3427, 0.6981], ["Hf", 0.2131, 0.1697, 0.6733], ["Al", 0.0522, 0.4109, 0.873], ["O", 0.283, 0.1297, 0.8598], ["Al", 0.8896, 0.6808, 0.8291], ["O", 0.8753, 0.5104, 0.8297], ["O", 0.1595, 0.0139, 0.9093], ["O", 0.4142, 0.3459, 0.8971], ["O", 0.8544, 0.2028, 0.6413], ["O", 0.4142, 0.9733, 0.6876], ["Al", 0.2788, 0.6832, 0.7233], ["O", 0.1823, 0.0121, 0.695], ["O", 0.6603, 0.818, 0.6474], ["Hf", 0.3048, 0.9926, 0.9338], ["O", 0.0529, 0.5172, 0.9019], ["Al", 0.7519, 0.3387, 0.8442], ["O", 0.3387, 0.1763, 0.961], ["O", 0.4859, 0.0159, 0.9608], ["O", 0.1071, 0.4927, 0.8372], ["O", 0.4027, 0.7695, 0.8658], ["O", 0.7155, 0.8853, 0.8017], ["Hf", 0.5485, 0.1829, 0.6731], ["Al", 0.515, 0.6643, 0.9443], ["Hf", 0.6134, 0.5318, 0.8825], ["O", 0.866, 0.9483, 0.908], ["O", 0.6886, 0.8888, 0.8595], ["N", 0.8284, 0.1349, 0.9553], ["O", 0.8479, 0.6408, 0.9623], ["Al", 0.0635, 0.276, 0.7799], ["O", 0.9515, 0.9363, 0.9616], ["Al", 0.1255, 0.6993, 0.9019], ["O", 0.4615, 0.0515, 0.8544], ["Hf", 0.4883, 0.3303, 0.9372], ["O", 0.7561, 0.2643, 0.7432], ["O", 0.3465, 0.7899, 0.7552], ["Hf", 0.2018, 0.2509, 0.8811], ["Hf", 0.6439, 0.1343, 0.9325], ["O", 0.7992, 0.6338, 0.647], ["O", 0.4972, 0.5204, 0.6432], ["O", 0.0883, 0.6256, 0.7874], ["Al", 0.5946, 0.735, 0.7187], ["O", 0.9885, 0.7386, 0.9133], ["N", 0.3317, 0.6729, 0.6484], ["Al", 0.1594, 0.6376, 0.6654], ["O", 0.7616, 0.6656, 0.8034], ["O", 0.7872, 0.0619, 0.7619], ["Al", 0.8626, 0.9656, 0.777], ["O", 0.18, 0.7303, 0.7005], ["Hf", 0.3625, 0.5356, 0.6729], ["Al", 0.9819, 0.8009, 0.9483], ["O", 0.2395, 0.4018, 0.7889], ["O", 0.5504, 0.0221, 0.6415], ["O", 0.6831, 0.3446, 0.6453], ["N", 0.4833, 0.1571, 0.9134], ["O", 0.9305, 0.313, 0.7933], ["O", 0.8598, 0.2747, 0.8608], ["N", 0.3958, 0.6764, 0.8012], ["Al", 0.3643, 0.5489, 0.7689], ["O", 0.6825, 0.1208, 0.6893], ["O", 0.0075, 0.0578, 0.8615], ["O", 0.6925, 0.9177, 0.7102]]}, "definitions": "The barrier for holes is the channel's valence edge less the insulator's, and that for electrons is the insulator's conduction edge less the channel's. By our own rule, the glass's valence edge passes over one filled level for every 20 anions, which in oxides usually puts it 0.2 to 0.7 eV under the highest, and with nitrogen can put it further. Its conduction edge passes over up to as many empty levels that are spread over fewer than ten atoms.", "run_times": ["r²SCAN and HSE06 on the channel's crystal (4 atoms): 11 s on 16 vCPUs (Intel Xeon).", "melt, quench and vibrations of the glass with PET-MAD, 6 runs (118 atoms): 2,426 to 2,753 s each on 4 vCPUs (AMD EPYC).", "r²SCAN relaxation of the glass in the DFT code, 6 runs (118 atoms): 127 to 663 s each on 16 vCPUs (AMD EPYC, Intel Xeon).", "levels of the glass in the DFT code, once with HSE06 and twice with dielectric-dependent PBE0, 6 runs (118 atoms): 351 to 636 s each on 16 vCPUs (AMD EPYC, Intel Xeon).", "melt and quench of the insulator on the channel with PET-MAD, 10 runs (295 atoms): 734 to 1,758 s each on 16 vCPUs (AMD EPYC, Intel Xeon).", "r²SCAN relaxation of the stack in the DFT code, 10 runs (385 atoms): 354 to 720 s each on 16 vCPUs (AMD EPYC, Intel Xeon)."]}